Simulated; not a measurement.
{"formula": "YAlWO6", "space_group": "P-31c", "property": "Seebeck coefficient against doping and temperature", "of": {"carriers": "holes"}, "method": {"name": "Boltzmann equation at a constant relaxation time, on r²SCAN's bands with spin–orbit coupling", "program": "The DFT code and BoltzTraP2 26.3.1", "known_error": "In our only tests with gaps over 1 eV in r²SCAN, on three oxides and TiCoSb, whose gaps reach 2.2 eV, it fell short of all 14 measured coefficients, typically by a third. Our checks add no k-points between the lines that a note describes, so a value can occasionally be off by several times what they show, above all where many bands cross near an edge, as in a supercell."}, "notes": ["Each mass is that of one parabolic band with as many holes and the same conductivity or Seebeck coefficient.", "The values without an axis are for grains of all orientations side by side.", "While one sign of carrier conducts, the coefficient depends on how the relaxation time changes with energy, and not on its length. The second set of values has scattering in proportion to the density of states, which in doped crystals missed measurements by more, nearly always falling short, and sometimes had the wrong sign.", "Doping only moves the Fermi level in the static crystal's bands, which is crude at 10²¹ per cm³. Phonon drag and polarons are left out, and whether the crystal can be so doped or so heated isn't calculated.", "The remaining notes are on the crystal's structure and ground state.", "In a wide-gap oxide of Ti, V, Nb, Ta, Mo or W, the gap in r²SCAN is typically 0 to 15% below the measured edge of absorption, by our tests."], "caution": "Some of these results are doubtful; see the notes after them.", "structure": {"cell": {"a": 5.009, "c": 9.733}, "sites": [["Y", "2b", 0, 0, 0], ["Al", "2c", "1/3", "2/3", 0.25], ["W", "2d", "2/3", "1/3", 0.25], ["O", "12i", 0.0024, 0.3674, 0.1421]], "relaxed_in": "r²SCAN", "starting_structure": "a calculated one from the Alexandria database"}, "values": {"net_doping_per_cm3": [1e+18, 1e+19, 1e+20, 1e+21], "seebeck_coefficient_microvolt_per_K": {"300 K": [750, 552, 354, 162], "600 K": [822, 624, 426, 230], "900 K": [866, 667, 469, 272]}, "seebeck_coefficient_with_scattering_by_density_of_states_microvolt_per_K": {"300 K": [704, 505, 309, 124], "600 K": [784, 586, 388, 193], "900 K": [833, 634, 436, 240]}, "seebeck_coefficient_by_axis_microvolt_per_K": {"a": {"300 K": [740, 542, 344, 151], "600 K": [825, 627, 429, 235], "900 K": [880, 681, 483, 288]}, "c": {"300 K": [758, 559, 362, 170], "600 K": [820, 622, 423, 226], "900 K": [855, 657, 458, 260]}}, "conductivity_over_relaxation_time_1e18_per_ohm_m_s": {"300 K": [0.0092, 0.092, 0.91, 8.2], "600 K": [0.0061, 0.061, 0.61, 5.7], "900 K": [0.0046, 0.046, 0.45, 4.3]}, "conductivity_over_relaxation_time_by_axis_1e18_per_ohm_m_s": {"a": {"300 K": [0.006, 0.06, 0.59, 5.1], "600 K": [0.0038, 0.038, 0.37, 3.5], "900 K": [0.0029, 0.029, 0.29, 2.8]}, "c": {"300 K": [0.016, 0.16, 1.6, 14], "600 K": [0.011, 0.11, 1.1, 10], "900 K": [0.0078, 0.078, 0.78, 7.4]}}, "fermi_level_below_the_valence_band_top_eV": {"300 K": [-0.17, -0.11, -0.05, 0.02], "600 K": [-0.4, -0.28, -0.16, -0.03], "900 K": [-0.64, -0.46, -0.28, -0.1]}, "conductivity_mass_in_electron_masses": {"300 K": [3.0, 3.1, 3.1, 3.4], "600 K": [4.6, 4.6, 4.7, 5.0], "900 K": [6.2, 6.2, 6.2, 6.5]}, "seebeck_mass_in_electron_masses": {"300 K": [7.3, 7.3, 7.3, 6.8], "600 K": [6.4, 6.4, 6.4, 6.2], "900 K": [5.9, 5.9, 5.9, 5.8]}, "highest_power_factor_over_relaxation_time_1e10_W_per_m_K2_s": {"300 K": 22, "600 K": 30, "900 K": 32}, "doping_at_that_power_factor_per_cm3": {"300 K": 8e+20, "600 K": 1e+21, "900 K": 1e+21}, "seebeck_coefficient_at_that_power_factor_microvolt_per_K": {"300 K": 178, "600 K": 230, "900 K": 272}, "gap_of_these_bands_eV": 3.47}, "ground_state": {"method": "r²SCAN", "program": "dft", "energy_above_hull_meV_per_atom": 28, "magnetic_order": "none"}, "notes_on_the_results": {"notes": ["The bands have a gap of 3.47 eV, against a gap of 3.55 eV without spin–orbit coupling.", "Within 0.3 eV of their top, the valence bands have maxima at a point near k = (0.33, 0, 0) (6 valleys), at Γ (one valley, 0.01 eV lower), at Γ (one valley, 0.07 eV lower), at a point near k = (0.67, −0.33, 0.14) (2 valleys, 0.14 eV lower) and further off at other points. Here k is in the reciprocal axes of the conventional cell. Valleys with a barrier of under 15 meV between them count as one. Where two bands cross, the interpolation can make the crossing look like a valley.", "The sums count the calculated bands' states within 1.2 eV of the band edges, with BoltzTraP2's limit on the Fermi function's argument (fd._FD_XMAX) set to 60. For the second set, our script finds the mean squared velocity at each energy in bins of 0.005 meV, on up to eight randomly shifted k-meshes.", "BoltzTraP2 interpolated the bands from 353 k-points that symmetry leaves distinct, and misses further points near the edges by about 1 meV. The crystal's lattice planes lie up to 9.7 Å apart, so each k-point near a band edge was put on a line of 16 across the zone, at right angles to those planes. As a check, the sums were repeated with lines of half as many, and with a Fourier series that is smoother from one line to the next, each time with other random shifts. That changes the given tables of Seebeck coefficients and conductivities by 2% or less, with a coefficient's size taken as at least 86 μV/K and at most 500.", "The highest power factor is sought among the dopings of 10¹⁷ to 10²¹ per cm³ that give the coefficient the carriers' own sign, and leave the Fermi level within 0.5 eV of the gap. At 600 and 900 K it is still rising at one of those limits."]}, "run_times": {"this_property": ["r²SCAN+SOC single point with band energies, 2 runs (18 atoms, 48 k-points): 16 s (bands at 107 k-points) and 31 s (bands at 35 k-points) on 16 vCPUs.", "r²SCAN+SOC single point with band energies, 2 runs (18 atoms, 48 k-points): 28 s (bands at 127 k-points) and 66 s (bands at 126 k-points) on 16 vCPUs (Intel Xeon).", "BoltzTraP2, band interpolation and Boltzmann transport, 3 runs (18 atoms, 19 bands): from 18 s (353 irreducible k-points) to 19 s (181 irreducible k-points) on 4 vCPUs (AMD EPYC), summing to 55 s.", "BoltzTraP2, band interpolation and search for valleys (18 atoms, 19 bands, 106 irreducible k-points): 2 s on 4 vCPUs (Intel Xeon).", "Together these used 41 vCPU-minutes."]}}